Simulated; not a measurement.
{"formula": "Ba3Ca13", "space_group": "P-6m2", "property": "magnetic moments under pressure", "method": {"name": "r²SCAN, from cells of slightly less and more volume with the shape and atoms relaxed, at 0 K", "program": "dft", "known_error": "In our tests of r²SCAN on three strongly magnetic metals, the net moment's fall with pressure was within 12% of the measured one in two of them, but three times too small in YFe₂, and in 29 crystals whose d ln m/d ln V was 1 or more, another meta-GGA found no magnetic order in half, and typically differed by a factor of two in the rest."}, "caution": "Some of these results are doubtful; see the notes after them.", "structure": {"cell": {"a": 8.161, "c": 13.194}, "sites": [["Ba", "1a", 0, 0, 0], ["Ba", "2h", "1/3", "2/3", 0.2524], ["Ca", "1f", "2/3", "1/3", 0.5], ["Ca", "3j", 0.5044, 0.4956, 0], ["Ca", "3k", 0.1631, 0.8369, 0.5], ["Ca", "6n", 0.8319, 0.1681, 0.2562]], "relaxed_in": "r²SCAN", "starting_structure": "a calculated one from the Alexandria database"}, "values": {"log_moment_slope_with_log_volume": null, "hydrostatic_bulk_modulus_GPa": null}, "ground_state": {"method": "r²SCAN", "program": "dft", "energy_above_hull_meV_per_atom": 16, "magnetic_order": "ferrimagnetic"}, "notes_on_the_results": {"notes": ["Under pressure the energy jumps in a strained cell, as it does where the electrons end in another state, so the numbers that follow may be far off, and don't count as results. With 2% less and more volume (steps of 0.02 in ln V), and the shape and atoms relaxed, in the same magnetic order, the pressure changes by +0.18 and −0.29 GPa, which is a bulk modulus of 11.8 GPa. Each 1% of volume changes a by 0.37% and c by 0.27%. The integral of the spin density's size, which is 0.53 μB per atom, changes by +13.79% when squeezed and by +0.34% when stretched, but some spins turn over, so no slope is given.", "A small strain leads to a lower energy, so the structure may be unstable, and these results are for it with its symmetry kept.", "The remaining notes are on the crystal's structure and ground state.", "DFT often gives a metal weak moments that the real one lacks, so this one's may not be real."]}, "run_times": {"this_property": ["r²SCAN relaxation in a fixed cell, 7 runs (16 atoms, 144 k-points, spin-polarised): from 4.1 min (1 step) to 7.6 min (4 steps) on 16 vCPUs (Intel Xeon), summing to 39 min."]}}